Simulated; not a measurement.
{"formula": "Mg2SiO4", "space_group": "P-3m1", "property": "surface energy and band edges", "of": {"face": "(1 0 -1 0)", "terminations": ["O, with 2 Mg at 0.63 Å beneath it as cut", "SiO, with 2 O at 0.75 Å beneath it as cut"]}, "method": {"name": "r²SCAN on a slab, with HSE06 for the band edges that are marked so", "program": "dft", "known_error": "In our tests on ten faces, ionisation energies were on average 0.4 eV off in HSE06 and 0.8 in r²SCAN, and up to 1.1 and 1.7 too low (MgO), and seven faces' affinities 0.3 and 0.4 eV off on average, and up to 0.9 and 1.2; the surface energy is untested."}, "notes": ["The band edges are the crystal's own, and leave out the face's states in the gap, which either side may hold.", "The cut breaks 17.6 Mg–O (2.05 to 2.21 Å) and 3.5 Si–O (1.65 Å) bonds per nm², for the two new faces together.", "The slab's two sides differ, so its energy and stress are their means, and any pair of numbers is in the order of the terminations.", "The slab is bare and stoichiometric. A learned potential (PET-OMat) chose its cut and starting positions, from which r²SCAN relaxed it, with its middle held. A reconstruction may have been missed.", "The remaining notes are on the crystal's structure and ground state.", "A real form can lie above another if it is made at high pressure or temperature. DFT can also misrank two forms, as r²SCAN puts rutile above anatase, and hcp Co above bcc.", "The gap in r²SCAN is typically 20 to 30% too narrow, by our tests."], "caution": "Some of these results are doubtful; see the notes after them.", "values": {"mean_surface_energy_J_per_m2": 1.81, "ionisation_energy_eV": [6.06, 8.31], "electron_affinity_eV": [0.43, 2.69], "ionisation_energy_hse06_eV": [6.82, 9.12], "electron_affinity_hse06_eV": [0.15, 2.45], "filled_surface_states_above_valence_top_eV": 0.58, "empty_surface_states_below_conduction_bottom_eV": 1.43, "mean_tensile_surface_stress_averaged_over_directions_N_per_m": 0.1, "outer_atoms_move_out_from_slab_middle_A": [{"O": -0.06}, {"Si": -0.33, "O": 0.13}]}, "structure": {"cell": {"a": 5.939, "c": 4.777}, "sites": [["Mg", "1a", 0, 0, 0], ["Mg", "3f", 0.5, 0, 0.5], ["Si", "2d", "1/3", "2/3", 0.073], ["O", "2d", "1/3", "2/3", 0.735], ["O", "6i", 0.1884, 0.8116, 0.2232]], "relaxed_in": "r²SCAN", "starting_structure": "a calculated one from the Materials Project", "slab": {"atoms": 42, "thickness_A": 15.4, "surface_cell": {"a": 4.78, "b": 5.94, "gamma": 90.0}}}, "ground_state": {"method": "r²SCAN", "program": "dft", "energy_above_hull_meV_per_atom": 66, "magnetic_order": "none"}, "notes_on_the_results": {"notes": ["The face's states suggest that broken Si–O bonds are left dangling, and a face that rebonds can have a far lower energy and other band edges.", "Another cut of this face gives 1.62 J/m², as the mean of its two sides.", "Another cut of this face gives 1.84 J/m².", "The remaining notes are on the crystal's structure and ground state.", "The crystal lies 66 meV per atom above another structure of this formula, a measured one (COD 9014297) in space group Pnma."]}, "run_times": {"this_property": ["The learned potential PET-OMat, first guess at the structure, which DFT may not use (14 atoms): 6 s on 4 vCPUs (AMD EPYC).", "The learned potential PET-OMat, screening and relaxations of candidate slabs, 4 runs (at most 128 atoms): from 1.9 min (1 face) to 8.7 min (12 faces) on 16 vCPUs (AMD EPYC), summing to 17 min.", "r²SCAN single point, 18 runs: from 12 s (42 atoms, 20 k-points, cell with vacuum) to 5.2 min (98 atoms, 64 k-points, cell with vacuum) on 16 vCPUs (AMD EPYC), summing to 21 min.", "r²SCAN single point, 9 runs: from 10 s (14 atoms, 90 k-points) to 33 s (28 atoms, 20 k-points, cell with vacuum) on 4 vCPUs (AMD EPYC), summing to 2.8 min.", "r²SCAN relaxation in a fixed cell, 8 runs (cell with vacuum): from 12 s (28 atoms, 12 k-points, 5 steps) to 97 s (140 atoms, 6 k-points, 7 steps) on 16 vCPUs (AMD EPYC), summing to 4.4 min.", "r²SCAN single point with band energies, 4 runs (cell with vacuum): from 37 s (42 atoms, 20 k-points, bands at 28 k-points) to 2.9 min (140 atoms, 8 k-points, bands at 18 k-points) on 16 vCPUs (AMD EPYC), summing to 4.9 min.", "r²SCAN single point with band energies, 2 runs (14 atoms, bands at 1 k-point): 5 s (60 k-points) and 6 s (48 k-points) on 4 vCPUs (AMD EPYC).", "HSE06 single point (14 atoms, 48 k-points): 15 s on 16 vCPUs (AMD EPYC).", "HSE06 single point, 4 runs (cell with vacuum): from 1.8 min (28 atoms, 9 k-points) to 28 min (84 atoms, 6 k-points) on 16 vCPUs (AMD EPYC), summing to 38 min.", "Together these used 23 vCPU-hours.", "These runs were for 7 cuts of its faces together."]}}